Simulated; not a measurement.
{"material": "amorphous SiO₂/largely crystalline HfO₂ with an oxide layer of 50% Ce and 50% Yb, at 3.6×10¹⁴ cations/cm²", "family": "thinner and thicker dipole layers between amorphous silica and largely crystalline hafnia", "design": {"dopant": "Ce", "codopant": "Yb", "share": 50, "cations": 4}, "added_cations_1e14_per_cm2": {"Ce": 1.81, "Yb": 1.81}, "method": "Learned potentials made this structure. NEP89 quenched the two films, and PET-MAD relaxed them, and then, with every mass set to 25 u, melted the middle of the stack at 5000 K, held it at 3200 K for 4.5 ps, cooled it to 1400 K in 9 ps and then to 100 K, and relaxed it. r²SCAN in VASP at 420 eV (PAW, Γ point, dipole correction) then relaxed it for up to 12 steps, towards 0.12 eV/Å. Atoms tagged 0 stayed where the potentials put them, and those tagged 2 moved as one body. A threshold shift is the vacuum step of a blank, which is the same stack with a layer of HfO₂, less this stack's. The learned potential is poor for open 4f shells, so it melted Lu in place of Yb, and only the DFT relaxation tells the two apart. There Yb is trivalent, with its 4f electrons held in the core, so their levels are left out of the gap. Our DFT code has no PAW file of Eu, Gd or Yb with 4f in the core, so VASP calculated these cells. The undoped ones are our DFT code's. The blank's layer has as many cations as this one. What HSE06 adds to the blank is taken from a blank with eight. No cell was tested for whether bonds still join the silica to the hafnia.", "check_against_measurements": "At this dose the method failed its check. With La, Al and Y, mean shifts from the blank were 0.165 V off, where predicting no shift gives 0.166, though the three came out in the measured order. From the stack with no layer, which wasn't the check's zero, they were 0.05 V off. The measured values were interpolated or scaled from other doses, and the other elements and quantities are unchecked at this one. No measured shift was compared for Ce. No measured shift was compared for Yb.", "limits": "There is no silicon channel, gate metal or fixed charge, and the layer was put at the interface by hand. The potentials have no explicit long-range electrostatics. PET-MAD's energies favour large dipoles more than r²SCAN's do, so it probably exaggerates differences between layers. The slab's free faces can set its gap. The melt's height is fixed by an assumed volume for each oxide, which the added thickness mostly repeats.", "note": "This is one small glass. Its step scatters from glass to glass by 0.6 to 1.2 V, depending on the layer, so only the mean of many is a prediction. A state's shares are of its weight inside VASP's PAW spheres, and another division would give other shares.", "zero_of_the_shifts": "The blank only adds HfO₂ to HfO₂, which should shift nothing, yet its vacuum step lies 0.21 ± 0.05 V from that of the stack with no layer, for an unknown cause. So the zero of these shifts is unsure by about that much, and those from the blank were mostly more negative than the measured ones.", "threshold_shift_of_all_cells_V": {"mean": -0.228, "standard_error": 0.074, "cells": 122, "mean_from_the_stack_with_no_layer": -0.015}, "r2SCAN": {"vacuum_step_hafnia_less_silica_eV": -1.315, "slab_gap_eV": 1.854, "highest_filled_state_shares": {"Si": 0.0, "O": 0.88, "Hf": 0.08, "Yb": 0.01, "Ce": 0.04}, "lowest_empty_state_shares": {"Si": 0.0, "O": 0.01, "Hf": 0.0, "Yb": 0.0, "Ce": 0.98}, "threshold_shift_V": 0.083, "largest_force_left_eV_per_angstrom": 0.118, "dopants": {"Ce": {"effective_coordination_number": 4.54, "oxygen_bond_angstrom": 2.198, "share_of_its_oxygens_on_Si": 0.09, "share_of_its_oxygens_on_Hf": 0.82}, "Yb": {"effective_coordination_number": 4.52, "oxygen_bond_angstrom": 2.132, "share_of_its_oxygens_on_Si": 0.7, "share_of_its_oxygens_on_Hf": 0.6}}, "Si_O_Si_bridges": 41, "oxygens_on_one_Si": 14, "O_O_bonds": 0}, "structure_from_the_learned_potentials": {"cell_angstrom": [10.5, 10.5, 28.0], "elements": "Si Si O O Si O Si O Si Si O O O O O O Si O O Si O O Si O O O O O Si O O O O Si O O Si Si O O Si O Si Si O O Si Si O O O O O O Si O O O O O O O Si O O Si O Si Si O O Si O O O Hf Hf O Hf Hf O Hf Hf O O O O O O Hf O O O O O O O O O Hf Hf O O O Hf Hf O O O Hf O O O O Hf O Hf O O Hf Hf O Hf Hf Hf Hf O O O O O Hf O Hf O O O O O Hf O O O Hf O O Yb O Yb O Ce O Ce O O", "tags": "10101111000111100010000110110000000110011110001110101001110001100001000111221222111212212211122122212112111212222121112212112121112222112121112211111111111", "positions_angstrom": [[10.249, 4.916, 10.964], [3.743, 7.962, 6.258], [7.473, 4.278, 16.974], [6.683, 7.696, 8.153], [1.771, 6.844, 16.228], [1.229, 7.816, 9.579], [9.151, 8.756, 12.342], [2.712, 5.619, 9.296], [7.82, 4.75, 7.311], [2.595, 2.684, 7.587], [5.491, 1.182, 6.424], [2.862, 0.288, 12.934], [3.68, 5.506, 12.827], [5.815, 4.002, 12.738], [9.704, 10.026, 13.122], [7.615, 5.301, 8.829], [2.109, 6.927, 8.567], [10.08, 1.79, 8.424], [6.405, 6.933, 10.545], [6.416, 6.373, 9.037], [4.412, 10.348, 8.386], [3.906, 3.559, 7.906], [4.159, 0.345, 6.85], [9.44, 7.454, 13.262], [7.434, 8.565, 12.372], [9.396, 4.462, 7.147], [3.405, 2.925, 12.31], [4.502, 1.046, 10.842], [6.806, 7.455, 6.541], [1.114, 6.364, 7.435], [6.284, 1.548, 8.921], [2.072, 2.208, 9.023], [2.573, 7.153, 5.406], [4.028, 4.717, 9.027], [5.128, 5.672, 8.374], [0.266, 3.979, 9.737], [10.094, 7.741, 9.641], [6.64, 1.864, 7.355], [7.368, 5.939, 6.285], [6.16, 9.64, 10.266], [9.744, 2.253, 12.25], [7.885, 6.864, 16.358], [3.799, 0.124, 14.334], [9.496, 8.738, 6.613], [3.752, 9.564, 5.958], [1.523, 3.654, 6.914], [3.928, 1.38, 12.32], [0.537, 2.401, 9.572], [4.559, 4.291, 10.474], [0.493, 5.216, 5.218], [9.237, 3.833, 11.82], [6.892, 3.44, 7.078], [10.359, 2.202, 13.777], [9.544, 8.254, 8.174], [1.056, 6.641, 5.843], [9.683, 6.259, 10.204], [9.573, 8.769, 10.781], [0.189, 1.731, 11.026], [3.296, 7.754, 7.822], [2.926, 1.389, 6.697], [8.011, 1.134, 6.958], [2.479, 6.99, 14.727], [4.393, 4.225, 12.087], [10.473, 7.84, 5.661], [5.292, 7.533, 5.925], [9.605, 1.288, 6.93], [10.063, 10.273, 6.548], [5.343, 0.395, 9.62], [0.107, 3.94, 6.21], [7.954, 8.522, 6.071], [10.096, 2.412, 5.821], [6.189, 8.379, 11.279], [3.248, 9.379, 18.471], [0.602, 9.408, 19.18], [1.887, 4.058, 20.965], [8.606, 0.557, 22.347], [6.765, 2.318, 17.163], [4.605, 7.562, 20.772], [3.36, 0.559, 22.357], [6.021, 2.308, 21.246], [2.321, 3.386, 14.994], [4.274, 7.35, 13.816], [9.13, 0.68, 14.656], [9.857, 4.061, 20.761], [0.433, 2.154, 19.097], [9.856, 0.56, 20.765], [4.656, 2.312, 22.723], [5.625, 0.594, 17.011], [4.606, 0.562, 20.769], [0.773, 5.809, 21.247], [10.249, 0.618, 16.415], [3.014, 0.653, 15.623], [8.376, 5.249, 14.384], [9.854, 7.56, 20.762], [1.886, 7.561, 20.967], [7.655, 2.016, 15.29], [9.904, 2.311, 22.721], [7.464, 9.31, 22.771], [7.463, 5.805, 22.776], [9.24, 5.116, 16.23], [6.02, 9.309, 21.249], [2.172, 4.111, 17.975], [0.72, 5.645, 15.726], [2.213, 2.309, 22.782], [10.28, 7.608, 18.587], [9.908, 0.444, 18.482], [0.726, 7.884, 16.867], [2.214, 9.31, 22.781], [3.019, 6.674, 17.265], [3.358, 7.559, 22.358], [7.135, 0.559, 20.955], [4.606, 4.066, 20.771], [1.886, 0.559, 20.968], [4.361, 9.149, 14.636], [0.773, 2.308, 21.25], [3.228, 1.934, 18.26], [6.035, 5.705, 16.815], [8.063, 1.13, 18.065], [9.905, 9.305, 22.721], [8.609, 7.555, 22.348], [0.303, 4.189, 18.662], [7.462, 2.306, 22.77], [4.421, 0.433, 18.655], [7.802, 7.296, 14.395], [0.772, 9.308, 21.25], [4.196, 7.693, 18.608], [7.136, 4.059, 20.956], [5.79, 9.274, 19.137], [8.284, 1.636, 12.616], [5.01, 3.891, 16.838], [7.132, 7.557, 20.963], [3.358, 4.059, 22.358], [9.904, 5.806, 22.718], [8.609, 4.056, 22.346], [1.004, 6.029, 19.269], [5.688, 2.389, 19.055], [4.655, 5.81, 22.733], [8.795, 9.022, 18.294], [2.212, 5.81, 22.778], [4.068, 3.789, 18.6], [7.955, 9.32, 15.123], [5.838, 6.502, 14.693], [4.657, 9.311, 22.727], [6.018, 5.806, 21.254], [0.84, 5.272, 12.045], [5.287, 5.692, 18.784], [7.532, 3.418, 13.548], [4.947, 1.138, 13.622], [1.772, 5.033, 13.829], [10.166, 3.478, 16.892], [7.046, 9.306, 17.164], [9.424, 5.743, 18.126], [1.733, 2.182, 16.384], [5.513, 7.692, 17.11], [4.851, 8.171, 12.125]]}, "structure_after_r2SCAN": {"cell_angstrom": [10.5, 10.5, 28.0], "elements": "Si Si O O Si O Si O Si Si O O O O O O Si O O Si O O Si O O O O O Si O O O O Si O O Si Si O O Si O Si Si O O Si Si O O O O O O Si O O O O O O O Si O O Si O Si Si O O Si O O O Hf Hf O Hf Hf O Hf Hf O O O O O O Hf O O O O O O O O O Hf Hf O O O Hf Hf O O O Hf O O O O Hf O Hf O O Hf Hf O Hf Hf Hf Hf O O O O O Hf O Hf O O O O O Hf O O O Hf O O Yb O Yb O Ce O Ce O O", "tags": "10101111000111100010000110110000000110011110001110101001110001100001000111221222111212212211122122212112111212222121112212112121112222112121112211111111111", "positions_angstrom": [[10.241, 4.972, 10.851], [3.743, 7.962, 6.258], [7.443, 4.518, 16.776], [6.683, 7.696, 8.153], [1.703, 7.123, 15.992], [1.244, 7.823, 9.582], [9.215, 8.915, 12.269], [2.708, 5.612, 9.287], [7.82, 4.75, 7.311], [2.595, 2.684, 7.587], [5.491, 1.182, 6.424], [2.816, 0.378, 12.909], [3.661, 5.619, 12.748], [5.748, 4.063, 12.762], [9.761, 10.202, 13.018], [7.615, 5.301, 8.829], [2.109, 6.927, 8.567], [10.08, 1.79, 8.424], [6.419, 6.962, 10.543], [6.416, 6.373, 9.037], [4.412, 10.348, 8.386], [3.906, 3.559, 7.906], [4.159, 0.345, 6.85], [9.492, 7.633, 13.214], [7.483, 8.671, 12.278], [9.396, 4.462, 7.147], [3.356, 2.987, 12.222], [4.488, 1.048, 10.821], [6.806, 7.455, 6.541], [1.114, 6.364, 7.435], [6.284, 1.548, 8.921], [2.072, 2.208, 9.023], [2.573, 7.153, 5.406], [4.028, 4.717, 9.027], [5.128, 5.672, 8.374], [0.222, 4.022, 9.624], [10.11, 7.791, 9.627], [6.64, 1.864, 7.355], [7.368, 5.939, 6.285], [6.223, 9.683, 10.188], [9.775, 2.367, 12.198], [7.856, 7.1, 16.167], [3.769, 0.241, 14.303], [9.496, 8.738, 6.613], [3.752, 9.564, 5.958], [1.523, 3.654, 6.914], [3.892, 1.448, 12.271], [0.54, 2.443, 9.536], [4.595, 4.319, 10.464], [0.493, 5.216, 5.218], [9.237, 3.928, 11.735], [6.892, 3.44, 7.078], [10.388, 2.382, 13.717], [9.544, 8.254, 8.174], [1.056, 6.641, 5.843], [9.634, 6.332, 10.18], [9.622, 8.879, 10.716], [0.224, 1.816, 11.005], [3.296, 7.754, 7.822], [2.926, 1.389, 6.697], [8.011, 1.134, 6.958], [2.381, 7.234, 14.478], [4.349, 4.291, 12.068], [10.473, 7.84, 5.661], [5.292, 7.533, 5.925], [9.605, 1.288, 6.93], [10.063, 10.273, 6.548], [5.339, 0.412, 9.607], [0.107, 3.94, 6.21], [7.954, 8.522, 6.071], [10.096, 2.412, 5.821], [6.226, 8.444, 11.21], [3.213, 9.644, 18.224], [0.558, 9.677, 18.914], [1.835, 4.35, 20.68], [8.555, 0.849, 22.062], [6.728, 2.584, 16.955], [4.553, 7.855, 20.487], [3.308, 0.852, 22.072], [5.969, 2.601, 20.962], [2.388, 3.598, 14.822], [4.227, 7.504, 13.679], [9.09, 0.839, 14.527], [9.806, 4.354, 20.476], [0.408, 2.432, 18.831], [9.804, 0.852, 20.48], [4.604, 2.605, 22.438], [5.588, 0.872, 16.768], [4.554, 0.855, 20.484], [0.722, 6.102, 20.962], [10.227, 0.854, 16.247], [2.993, 0.801, 15.584], [8.33, 5.456, 14.209], [9.803, 7.853, 20.477], [1.834, 7.853, 20.682], [7.654, 2.214, 15.142], [9.852, 2.604, 22.436], [7.412, 9.602, 22.486], [7.411, 6.097, 22.491], [9.197, 5.35, 16.047], [5.969, 9.602, 20.964], [2.147, 4.39, 17.719], [0.683, 5.874, 15.567], [2.161, 2.602, 22.497], [10.219, 7.895, 18.326], [9.841, 0.712, 18.276], [0.649, 8.172, 16.601], [2.162, 9.602, 22.496], [2.971, 6.976, 17.011], [3.306, 7.852, 22.074], [7.084, 0.851, 20.67], [4.554, 4.359, 20.486], [1.834, 0.852, 20.684], [4.336, 9.259, 14.578], [0.721, 2.601, 20.966], [3.182, 2.227, 18.056], [6.014, 5.953, 16.604], [8.013, 1.415, 17.861], [9.853, 9.598, 22.436], [8.558, 7.848, 22.063], [0.297, 4.468, 18.412], [7.41, 2.599, 22.485], [4.35, 0.709, 18.382], [7.783, 7.475, 14.222], [0.72, 9.601, 20.965], [4.148, 7.964, 18.353], [7.084, 4.352, 20.672], [5.736, 9.579, 18.871], [8.31, 1.75, 12.559], [4.977, 4.179, 16.609], [7.08, 7.849, 20.678], [3.306, 4.351, 22.073], [9.853, 6.099, 22.433], [8.557, 4.349, 22.061], [0.96, 6.332, 18.995], [5.644, 2.67, 18.799], [4.604, 6.102, 22.448], [8.748, 9.311, 18.059], [2.161, 6.102, 22.493], [4.026, 4.071, 18.355], [7.936, 9.546, 14.94], [5.812, 6.701, 14.535], [4.606, 9.604, 22.442], [5.967, 6.099, 20.969], [0.895, 5.32, 11.863], [5.231, 5.966, 18.557], [7.554, 3.588, 13.414], [4.918, 1.229, 13.567], [1.72, 5.215, 13.705], [10.132, 3.726, 16.669], [6.971, 9.582, 16.942], [9.388, 6.001, 17.905], [1.672, 2.411, 16.186], [5.498, 7.933, 16.905], [4.862, 8.323, 12.033]]}, "run_times": ["melt and quench of 2 cells with the learned potential PET-MAD, 64 runs (155 atoms): 1,972 to 4,486 s each on 4 vCPUs (AMD EPYC, Intel Xeon).", "r²SCAN relaxation in VASP, 128 runs (155 atoms): 1,279 to 12,850 s each on 16 vCPUs (AMD EPYC, Intel Xeon).", "HSE06 single point in VASP, 4 runs (155 atoms): 1,274 to 2,523 s each on 16 vCPUs (AMD EPYC, Intel Xeon)."]}